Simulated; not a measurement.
{"subject": "SiGe with Sn on 6.25% of the Ge sites (1.5×10²¹ cm⁻³)", "series": ["Dopants on 6.25% of the Ge sites of SiGe (1.5×10²¹ cm⁻³)", "Sn on Ge in SiGe"], "host": {"name": "SiGe", "space_group": "F-43m", "conventional_vectors_ang": {"a": [5.547, 0.0, 0.0], "b": [0.0, 5.547, 0.0], "c": [0.0, 0.0, 5.547]}, "about": "Its lattice was relaxed beforehand in our DFT code, with r²SCAN. It's an ordered model of an alloy whose real crystals are usually disordered.", "conduction_edge_at": "0.83 of the way from Γ to X", "valence_edge_at": "Γ"}, "cell": {"about": "One neutral dopant in a periodic cell with the undoped lattice, so the dopants form an ordered array, all of them substitutional, with no pairs, clusters or compensating defects. It doesn't show whether so much can be dissolved, or how much of it would be active in a real sample. In particular, one neutral dopant can't form a negative DX centre by taking another's electron.", "formula": "Ge15Si16Sn", "nearest_dopants_apart_ang": 9.6, "vectors_ang": [[-5.547, 5.547, 5.547], [5.547, -5.547, 5.547], [5.547, 5.547, -5.547]]}, "structure": {"method": "r²SCAN in VASP 6.6.1 (our patched build), on a k-mesh of 3×3×3, through Γ, with our own optimiser. PBEsol first relaxed 6 starts with no symmetry in a cell of 64 atoms: the dopant on its site, with its neighbours moved out or in, with a bond broken in either of two ways, and shaken. r²SCAN then relaxed the lowest few there, each with the symmetry that it nearly had, and the best once more with no symmetry and a bond stretched. The lowest, and up to three others that might be lower at this concentration, were then relaxed in this cell. A form with less symmetry is taken only if it's lower by about 0.03 eV. In r²SCAN, a dopant whose valence differs from the replaced atom's began with a moment, and unless one is given lost it, or was lower without it. A hybrid's own relaxation, which wasn't run, might trap a carrier that this leaves free.", "site": "Ge site, beside 4 Si", "point_group": "-43m", "keeps_the_site's_symmetry": true, "dopant's_move_ang": 0.0, "bonds_ang": ["Si 2.533", "Si 2.533", "Si 2.533", "Si 2.533"], "the_replaced_atom's_bonds_ang": ["Si 2.402", "Si 2.402", "Si 2.402", "Si 2.402"], "atoms_near_the_dopant_ang": ["Sn 0.000 0.000 0.000", "Si 1.462 -1.462 -1.462", "Si -1.462 -1.462 1.462", "Si -1.462 1.462 -1.462", "Si 1.462 1.462 1.462", "Ge -0.002 -2.796 2.796", "Ge -0.002 2.796 -2.796", "Ge -2.796 -0.002 2.796", "Ge 2.796 2.796 0.002", "Ge 2.796 0.002 2.796", "Ge -2.796 2.796 -0.002", "Ge 0.002 2.796 2.796", "Ge 0.002 -2.797 -2.797", "Ge 2.796 -0.002 -2.796", "Ge 2.796 -2.796 -0.002", "Ge -2.797 0.002 -2.796", "Ge -2.797 -2.796 0.002"]}, "lattice_strain": {"method": "r²SCAN in VASP 6.6.1 (our patched build): the doped cell's stress, less the undoped cell's and corrected for the plane waves' cutoff and the forces left on its atoms, over the host's stiffness. This is the strain that would free the cell, to first order, averaged over the dopant's orientations. It includes the free carriers' own effect. The bands below are at the undoped lattice, and the gap's further change is the undoped host's under this strain, in r²SCAN.", "known_error": "Against measured lattices, for 17 dopants in Si, Ge, diamond, GaAs, GaSb and two oxides, the median error in the strain over the dopants' density was 0.25 Å³, or 9%, with every sign right, which passed our check. In those oxides, Nb's in SrTiO₃ was 1% too large, and Sn's in In₂O₃ 37% too small. It has no layered host.", "mean_linear_strain_percent": 0.518, "linear_strain_over_the_dopants'_density_ang3": 3.54, "gap's_further_change_eV": 0.024}, "bands": {"method": "Each method is a self-consistent run in VASP 6.6.1 (our patched build) on the structure above, with a Gaussian smearing of 0.08 eV and no spin–orbit coupling. Our own script unfolds its orbitals by projecting them on the host's Bloch states. A doped cell's band edge is where most of the weight of the host's edge state has gone, so the dopant's own states may lie in the gap beyond it. Where the dopant splits degenerate states, an edge or valley is the mean of those that fold onto one k-point of the cell. Changes are from the same cell with no dopant, and an edge's own shift is against the mean potential at the cores of the host's atoms beyond the dopant's neighbours. A share on an atom is that of the weight within all the atoms' spheres. Carriers count as free where over half of their orbital (or 35%, if that gives a whole number of them) lies on the host's few states nearest the edge, or nearly all on its nearest dozen, and the edge itself holds some. Two filled orbitals that share one such state evenly count as one. The plane waves reach 330 eV, with the PAW files Ge_GW, Si_GW and Sn_d. The array folds host states near the conduction edge onto each other, and the dopant's self-consistent potential mixes them. The scattering potential is the root-mean-square matrix element between those that first become nearly level, about 0.07 eV from the edge and 1.13 Å⁻¹ apart, times the cell's volume. Where a second band is nearly level at the same wavevector, the mean includes the element with it too, which may be zero by symmetry. In the Born approximation the rate of scattering between them goes as its square. It isn't a mobility, and says nothing of scattering between other states. It's left out where the dopant mixes them strongly with further levels.", "known_error": "For 11 isovalent dopants in tetrahedral hosts and In₂O₃, HSE06's change of gap, with the lattice free, always had the measured sign, and a median error of 0.02 eV, or 18% (15 to 34% in the meta-GGAs). It missed our check on the differences between one host's dopants. In our tests on F in ZnO and Al in Si, a cutoff of 620 eV with finer grids moved the meta-GGAs' change of gap, Fermi level and mass by at most 1%. For Al in 54 atoms of Si, a finer k-mesh moved HSE06's by 3%, 1% and under 1%. The array's shape matters. For 147 dopants in two shapes of cell, scaled to one concentration, r²SCAN's change of gap differed by a median of 0.012 eV (28% of it), and for one in ten by over 0.04 eV, or more than its own size.", "HSE06, a screened hybrid": {"k_mesh": "2×2×2, shifted off Γ", "spin": "It was run without spin.", "outcome": "It gives no free carriers.", "undoped_gap_eV": 1.091, "gap_change_eV": -0.041, "conduction_edge": {"shift_eV": 0.003, "weight_kept_percent": 99, "on_the_dopant_percent": 4.0}, "valence_edge": {"shift_eV": 0.045, "weight_kept_percent": 98, "on_the_dopant_percent": 5.8}, "gap_between_the_cell's_filled_and_empty_bands_at_the_k_points_run_eV": 1.049, "next_valleys": [{"band": "conduction", "at": "L", "from_the_edge_when_undoped_eV": 0.426, "change_eV": 0.053}], "conduction_band_at_the_level_that_one_electron_for_each_dopant_would_reach": {"slope_over_the_undoped_band's": 1.0, "at_each_pair_of_k_points": [0.99, 1.0, 1.0, 1.0], "with_only_the_seven_nearest_put_down_to_the_array": 1.0, "with_the_array's_own_slowing": 0.99, "weight_kept_percent": 98, "on_the_dopant_percent": 3.7, "mostly_in_its_shell": "p", "on_the_replaced_atom_when_undoped_percent": 3.3}, "scattering_potential_for_electrons_eV_ang3": 18.0}, "r²SCAN, a meta-GGA": {"k_mesh": "6×6×6, shifted off Γ", "spin": "It was run without spin.", "outcome": "It gives no free carriers.", "undoped_gap_eV": 0.774, "gap_change_eV": -0.04, "conduction_edge": {"shift_eV": 0.006, "weight_kept_percent": 99, "on_the_dopant_percent": 3.9}, "valence_edge": {"shift_eV": 0.047, "weight_kept_percent": 98, "on_the_dopant_percent": 5.8}, "gap_between_the_cell's_filled_and_empty_bands_at_the_k_points_run_eV": 0.733, "next_valleys": [{"band": "conduction", "at": "L", "from_the_edge_when_undoped_eV": 0.421, "change_eV": 0.051}], "conduction_band_at_the_level_that_one_electron_for_each_dopant_would_reach": {"slope_over_the_undoped_band's": 1.0, "at_each_pair_of_k_points": [0.99, 1.0, 1.0, 1.0], "with_only_the_seven_nearest_put_down_to_the_array": 1.0, "with_the_array's_own_slowing": 0.99, "weight_kept_percent": 98, "on_the_dopant_percent": 3.6, "mostly_in_its_shell": "p", "on_the_replaced_atom_when_undoped_percent": 3.2}, "scattering_potential_for_electrons_eV_ang3": 17.0}, "TASK, a meta-GGA made for band gaps": {"k_mesh": "6×6×6, shifted off Γ", "spin": "It was run without spin.", "outcome": "It gives no free carriers.", "undoped_gap_eV": 1.105, "gap_change_eV": -0.049, "conduction_edge": {"shift_eV": 0.003, "weight_kept_percent": 99, "on_the_dopant_percent": 3.8}, "valence_edge": {"shift_eV": 0.052, "weight_kept_percent": 98, "on_the_dopant_percent": 5.9}, "gap_between_the_cell's_filled_and_empty_bands_at_the_k_points_run_eV": 1.049, "next_valleys": [{"band": "conduction", "at": "L", "from_the_edge_when_undoped_eV": 0.541, "change_eV": 0.053}], "conduction_band_at_the_level_that_one_electron_for_each_dopant_would_reach": {"slope_over_the_undoped_band's": 1.0, "at_each_pair_of_k_points": [0.99, 1.0, 1.0, 1.0], "with_only_the_seven_nearest_put_down_to_the_array": 1.0, "with_the_array's_own_slowing": 0.99, "weight_kept_percent": 98, "on_the_dopant_percent": 3.5, "mostly_in_its_shell": "p", "on_the_replaced_atom_when_undoped_percent": 3.2}, "scattering_potential_for_electrons_eV_ang3": 23.0}, "LAK, a meta-GGA made for gaps and bonding": {"k_mesh": "6×6×6, shifted off Γ", "spin": "It was run without spin.", "outcome": "It gives no free carriers.", "undoped_gap_eV": 1.112, "gap_change_eV": -0.043, "conduction_edge": {"shift_eV": 0.006, "weight_kept_percent": 99, "on_the_dopant_percent": 4.0}, "valence_edge": {"shift_eV": 0.049, "weight_kept_percent": 98, "on_the_dopant_percent": 6.1}, "gap_between_the_cell's_filled_and_empty_bands_at_the_k_points_run_eV": 1.068, "next_valleys": [{"band": "conduction", "at": "L", "from_the_edge_when_undoped_eV": 0.45, "change_eV": 0.051}], "conduction_band_at_the_level_that_one_electron_for_each_dopant_would_reach": {"slope_over_the_undoped_band's": 1.0, "at_each_pair_of_k_points": [0.99, 1.0, 1.0, 1.0], "with_only_the_seven_nearest_put_down_to_the_array": 1.0, "with_the_array's_own_slowing": 0.99, "weight_kept_percent": 98, "on_the_dopant_percent": 3.7, "mostly_in_its_shell": "p", "on_the_replaced_atom_when_undoped_percent": 3.3}, "scattering_potential_for_electrons_eV_ang3": 16.0}, "agreement": "The methods agree on the number of free carriers. At the undoped lattice the gap narrows in HSE06, r²SCAN, TASK and LAK."}, "run_times": ["PBEsol relaxation of a doped cell in VASP, 6 runs (64 atoms): 188 to 416 s each on 8 vCPUs (AMD EPYC).", "r²SCAN relaxation of a doped cell in VASP (64 atoms): 266 s on 16 vCPUs (AMD EPYC).", "r²SCAN relaxation of a doped cell in VASP (64 atoms): 691 s on 32 vCPUs (AMD EPYC).", "r²SCAN relaxation of a doped cell in VASP (32 atoms): 306 s on 8 vCPUs (AMD EPYC).", "r²SCAN stress of the doped cell in VASP (32 atoms): 407 s on 8 vCPUs (AMD EPYC).", "r²SCAN stress of the undoped cell in VASP (32 atoms): 295 s on 8 vCPUs (AMD EPYC).", "r²SCAN bands of the doped cell in VASP (32 atoms): 540 s on 8 vCPUs (AMD EPYC).", "r²SCAN bands of the undoped cell in VASP (32 atoms): 483 s on 8 vCPUs (AMD EPYC).", "TASK bands of the doped cell in VASP (32 atoms): 584 s on 8 vCPUs (AMD EPYC).", "TASK bands of the undoped cell in VASP (32 atoms): 493 s on 8 vCPUs (AMD EPYC).", "LAK bands of the doped cell in VASP (32 atoms): 384 s on 8 vCPUs (AMD EPYC).", "LAK bands of the undoped cell in VASP (32 atoms): 402 s on 8 vCPUs (AMD EPYC).", "HSE06 bands of the doped cell in VASP (32 atoms): 776 s on 16 vCPUs (AMD EPYC).", "HSE06 bands of the undoped cell in VASP (32 atoms): 467 s on 16 vCPUs (Intel Xeon)."]}